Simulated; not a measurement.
{"formula": "KYb2F7", "space_group": "Cmmm", "property": "relaxed structure and formation energy", "method": {"name": "r²SCAN", "program": "our DFT code", "known_error": "On oxides and halides in our tests, it missed measured formation enthalpies by 0.07 eV per atom and volumes by 1% on average."}, "notes": ["The values with spin–orbit coupling rest on a further run, with no atom moved and the spins started along c. All the others leave it out. In our tests on six compounds, our DFT code and VASP differed by 0.01 eV per atom on average in the coupling's effect on the formation energy.", "The hull is built from a list of measured and predicted phases of these elements, in the same method. Most of those were relaxed by a learned potential and then loosely by DFT, which in a few left the potential's cell as it was.", "A label such as F1 counts that element's sites, in the structure's order.", "The formation energy is relative to bcc K, fcc Yb and F₂ molecules.", "A real form can lie above another if it is made at high pressure or temperature. DFT can also misrank two forms, as r²SCAN puts rutile above anatase, and hcp Co above bcc.", "r²SCAN binds trivalent Yb too weakly, by about 0.6 eV for each Yb atom beyond its usual error, and divalent YbCl₂ by 0.4, in our tests against measurement. It also puts Yb's filled 4f levels too high, which narrows the gap of a compound of divalent Yb or closes it.", "Beside the open 4f shell of trivalent Ce, Eu or Yb, the gap in r²SCAN usually opens at the 4f levels, and was 4 to 8 times too narrow in our tests on five oxides.", "With spin–orbit coupling a gap in r²SCAN is usually too narrow, so it needn't be nearer the real one than the gap without.", "r²SCAN can choose the wrong magnetic order, or give one to a crystal that really has none."], "caution": "Some of these results are doubtful; see the notes after them.", "values": {"formation_energy_eV_per_atom": -3.909, "energy_above_hull_meV_per_atom": 41, "cohesive_energy_eV_per_atom": 5.01, "band_gap_eV": 1.01, "gap_is_direct": false, "least_direct_gap_eV": 1.11, "density_g_per_cm3": 5.29, "volume_Å3_per_atom": 16.28, "magnetic_order": "ferromagnetic", "kind_of_order_is_decided_in_this_method": false, "net_moment_μB_per_formula_unit": 2.0, "formation_energy_with_spin_orbit_eV_per_atom": -3.934, "band_gap_with_spin_orbit_eV": 0.84, "dimensions_of_bonding": 3, "is_polar": false, "nearest_neighbours_Å": {"Yb–F": 2.14, "K–F": 2.96}, "neighbours": {"K": "10 F (8 at 2.96 and 2 at 3.22 Å)", "Yb": "7 F (2 at 2.14, 1 at 2.15 and 4 at 2.22 Å) [YbF₇ pentagonal bipyramid]", "F1": "2 Yb at 2.15 Å (180° apart)", "F2": "2 Yb at 2.14 Å (171° apart) and 1 K at 3.22 Å", "F3": "2 Yb at 2.22 Å (111° apart) and 2 K at 2.96 Å"}, "shortest_distances_of_other_pairs_Å": {"Yb–Yb": 3.66}, "lowest_mixture_of_other_formulas": [{"formula": "KYb3F10", "space_group": "Fm-3m", "share_of_atoms": 0.84, "formation_energy_eV_per_atom": -4.01, "structure_is_from": "the Materials Project"}, {"formula": "K2YbF5", "space_group": "Pnma", "share_of_atoms": 0.16, "formation_energy_eV_per_atom": -3.611, "structure_is_by_analogy": true}], "energy_above_that_mixture_meV_per_atom": 37}, "measured": ["The calculation began from the structure of COD 1008916 (doi:10.1016/0022-4596(80)90459-4).", "Measured on KYb2F7 (P2): volume 15.93 Å³/atom (diffraction)."], "structure": {"cell": {"a": 6.891, "b": 11.078, "c": 4.264}, "sites": [["K", "2a", 0, 0, 0], ["Yb", "4j", 0, 0.306, 0.5], ["F", "2c", 0.5, 0, 0.5], ["F", "4i", 0, 0.2907, 0], ["F", "8q", 0.1889, 0.1433, 0.5]], "relaxed_in": "r²SCAN", "before_relaxation": {"source": "a measured one from the Crystallography Open Database", "space_group": "P2", "cell": {"a": 6.435, "b": 4.217, "c": 6.528, "beta": 115.94}, "sites": [["K", "1a", 0, 0, 0], ["Yb", "2e", 0.3088, 0.5, 0.6922], ["F", "1d", 0.5, 0.6072, 0.5], ["F", "2e", 0.0454, 0.5, 0.3326], ["F", "2e", 0.2932, 0, 0.7112], ["F", "2e", 0.329, 0.5, 0.043]]}}, "notes_on_the_results": {"notes": ["One compound that might be among its lowest competing phases, KYbF₄ (space group P3_2, with 108 atoms in its primitive cell), went uncalculated, so the energy above the hull may be too low.", "DFT reaches this structure both by itself and after a learned potential has taken the relaxation's first steps. No distortion of lower symmetry was looked for, except any that an order of spins or orbitals brings, so the crystal may be unstable against one.", "The lowest orders that were compared lie within 1 meV per magnetic atom of each other, so in this method the crystal would order only below about 10 K, if at all, unless other pairs of spins couple more strongly.", "The crystal's relaxation began in space group P2 with 10 atoms in the primitive cell, and ended within 0.03 Å of the higher symmetry of space group Cmmm.", "The crystal lies 41 meV per atom above another structure of this formula, one built by analogy with a form of KTm₂F₇, in space group C2/m, which is not calculated here and has a learned potentials' estimate. Such an estimate is often off by about 20 meV per atom. That structure is listed with 40 atoms in its primitive cell. The estimate rests on a structure that a learned potential relaxed, and DFT didn't.", "The relaxed crystal is itself among the listed phases, and the Materials Project or the COD lists a sample in that entry's space group, which needn't be the relaxed crystal's.", "The magnetic order is undecided, since the lowest states are too close to rank with confidence.", "The band gap is indirect, from the zone-boundary point k = (0, 1, 0) to the zone-boundary point k = (0.5, 0.5, 0.5). Both edges of the gap belong to the minority spin. The least direct gap within one spin lies at the zone-boundary point k = (0, 1, 0). Here k is in the reciprocal axes of the conventional cell."]}, "run_times": {"relaxation_and_ground_state": ["The learned potential PET-MAD, first guess at the structure, which DFT may not use (10 atoms): 13 s on 4 vCPUs (AMD EPYC).", "Our DFT code, r²SCAN single point, 19 runs: from 8 s (10 atoms, 45 k-points, light settings) to 2.2 min (10 atoms, 60 k-points, spin-polarised) on 4 vCPUs (AMD EPYC), summing to 18 min.", "Our DFT code, r²SCAN relaxation, 7 runs (spin-polarised): from 88 s (10 atoms, 45 k-points, 6 steps) to 6.2 min (10 atoms, 60 k-points, 14 steps) on 16 vCPUs (AMD EPYC), summing to 26 min.", "Our DFT code, r²SCAN relaxation, with its SCF unconverged (10 atoms, 60 k-points, spin-polarised): 63 s on 16 vCPUs (AMD EPYC).", "Our DFT code, r²SCAN single point with band energies, 2 runs (10 atoms, 240 k-points, spin-polarised): 84 s (bands at 35 k-points) and 93 s (bands at 120 k-points) on 16 vCPUs (AMD EPYC).", "Our DFT code, r²SCAN single point with band energies (10 atoms, 45 k-points, bands at 17 k-points, spin-polarised): 58 s on 4 vCPUs (AMD EPYC).", "Our DFT code, r²SCAN+SOC single point with band energies, 2 runs (10 atoms, 45 k-points): 3.3 min (bands at 17 k-points) and 6.2 min (with a search for the band edges over many further k-points) on 16 vCPUs (AMD EPYC).", "Together these used 12 vCPU-hours."]}}